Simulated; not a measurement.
{"formula": "V6WGe", "space_group": "Pm-3", "property": "optical response and colour of a metal", "method": {"name": "r²SCAN", "program": "dft", "known_error": "In our tests on 21 metals, its reflectance near 633 nm missed the measured one by 4 percentage points in the median, but by 19 to 28 in copper, TiN and AuAl₂, and in an earlier test by 38 in VN."}, "notes": ["The spectrum is that of independent particles, without local fields or spin–orbit coupling. The free electrons' damping isn't calculated, but taken as 0.1 eV. The transitions between bands are smeared by 0.1 eV, and their lifetimes, which would smooth peaks and dips, are left out.", "A reflectance is a flat surface's at normal incidence, and the colour is that of its mirror reflection in daylight. They and ε are means over polarisations. The film is free-standing and has that mean ε, and the sunlight is AM1.5G. The sphere is far smaller than the wavelength, and a value for a range is a mean over photon energy.", "The lowest plasmon is taken as the first energy at which ε₁ rises through zero with an ε₂ under 2, or under 5 if that zero is sharp. The strongest peak of energy loss can lie far higher. Over 8 eV ε₁ often grazes zero, so the plasmon can be many eV wide, and another zero could have counted. Its energy hasn't been tested against measurement."], "values": {"unscreened_plasma_energy_of_free_electrons_eV": 2.44, "lowest_plasmon_eV": 21.68, "interband_onset_eV": null, "reflectance_percent": {"450 nm": 57, "550 nm": 61, "633 nm": 63, "650 nm": 63}, "permittivity_at_633_nm": {"ε1": -4.4, "ε2": 30}, "interband_ε2": {"0.5 eV": 119, "0.75 eV": 118, "1 eV": 72, "1.25 eV": 52, "1.5 eV": 35, "2 eV": 29, "3 eV": 21, "5 eV": 12}, "plasmonic_quality_−ε1/ε2_at_633_nm": 0.15, "colour_CIELAB": {"L*": 82, "a*": 1, "b*": 4, "C*": 4}, "sunlight_absorbed_by_an_opaque_piece_percent": 34, "daylight_through_a_10_nm_film_percent": 16, "absorption_of_a_small_sphere_in_water_um2_per_um3": {"400 to 700 nm": 11, "700 to 1350 nm": 3.4}, "mean_interband_ε2_from_800_to_2500_nm": 77}, "structure": {"cell": {"a": 4.787}, "sites": [["V", "6f", 0.2468, 0, 0.5], ["W", "1a", 0, 0, 0], ["Ge", "1b", 0.5, 0.5, 0.5]], "relaxed_in": "r²SCAN", "starting_structure": "a calculated one from the Alexandria database"}, "ground_state": {"method": "r²SCAN", "program": "dft", "energy_above_hull_meV_per_atom": 37, "magnetic_order": "none"}, "notes_on_the_results": {"notes": ["With the transitions between bands, the lowest plasmon lies at 21.68 eV, where the mean ε₁ rises through zero and ε₂, with the free electrons' part, is 0.42.", "The mean ε₂ of the transitions between bands is already over 1 at 0.3 eV, the lowest energy that is looked at, so no onset is given. A clear window, in which it stays under 1 just above the plasmon, is looked for only where the plasmon lies under 5 eV.", "The absorption of a small sphere of it in water has no strong, clear peak between 0.5 and 5 eV, but rises to 46 μm² per μm³ by 5 eV. The sphere's plasmon needs ε₁ near −3.5 and a small ε₂."]}, "run_times": {"this_property": ["r²SCAN single point with independent-particle optics (8 atoms, 9×9×9 k-mesh, 124 bands, k·p interpolation between the k-points): 47 s on 4 vCPUs (AMD EPYC)."]}}